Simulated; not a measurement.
{"formula": "Sc2Ni3Al", "space_group": "P6_3/mmc", "property": "orbital make-up of the electronic states", "method": {"name": "r²SCAN, with Löwdin's projections of the states", "program": "our DFT code", "known_error": "In our tests on 61 crystals, our DFT code and VASP agreed within 0.05 eV on a centre and 1 point on a share nine times in ten, but another choice of orbitals often changes a share by 10 to 60% of itself, and typically moves a centre by 0.1 eV, or by 0.3 for an early metal's d and 0.7 for a metal's p."}, "notes": ["Our DFT code projects the states on free atoms' orbitals, made orthogonal by Löwdin's method, and our own script averages over energy, so counts and shares are approximate.", "A shell's centre is the mean energy of the middle 80% of its filled states, over all its element's atoms, and its marks are the means around their 10% and 90% points. Its count includes its share of the bonds, so a formally empty shell has one too.", "Energies are from the Fermi level, and states are counted down to −12 eV, or −17 for Sc 3d and Al 3p. A shell may have gaps between its marks, so its centre is a mean and needn't be a level. Weight in a distant band can pull a mark far out, and the centre too.", "Densities of states are of both spins, and are converged to about 5%, except beside narrow peaks and in dips. Those at the Fermi level are averaged over about 0.1 eV, so beside a steep edge they take in its tail.", "The rest of the states lies in shells that aren't named, such as most elements' outer s, or in no orbital, as between the atoms. Most metals' empty p shells aren't projected on, so their neighbours' counts and shares take in part of that weight.", "The d shell of Sc is wide enough to take in part of the neighbours' states, so its weight in the filled states and at the Fermi level can be too high."], "structure": {"cell": {"a": 5.041, "c": 7.775}, "sites": [["Sc", "4f", "1/3", "2/3", 0.0614], ["Ni", "6h", 0.8289, 0.6578, 0.25], ["Al", "2a", 0, 0, 0]], "relaxed_in": "r²SCAN", "starting_structure": "a calculated one from the Open Quantum Materials Database"}, "values": {"filled_shells": {"Sc 3d": {"electrons_per_atom": 1.9, "centre_eV": -2.16, "lower_mark_eV": -4.5, "upper_mark_eV": -0.4}, "Ni 3d": {"electrons_per_atom": 8.8, "centre_eV": -2.18, "lower_mark_eV": -3.4, "upper_mark_eV": -1.1}, "Al 3p": {"electrons_per_atom": 2.7, "centre_eV": -3.12, "lower_mark_eV": -5.6, "upper_mark_eV": -0.5}}, "states_at_the_fermi_level_per_eV_per_atom": 0.65, "mean_states_per_eV_per_atom_in_ranges_from_the_fermi_level": {"−1.5 to 0 eV": 1.07, "−0.3 to 0 eV": 0.64, "0 to 0.3 eV": 0.64, "0 to 1.5 eV": 0.97}, "shares_at_the_fermi_level_percent": {"Ni 3d": 35, "Sc 3d": 34, "Al 3p": 17, "the rest": 15}, "states_at_the_fermi_level_per_eV_per_atom_of_its_element": {"Sc 3d": 0.66, "Ni 3d": 0.45, "Al 3p": 0.66}}, "ground_state": {"method": "r²SCAN", "program": "our DFT code", "energy_above_hull_meV_per_atom": 0, "magnetic_order": "none"}, "notes_on_the_results": {"notes": ["Within 1.5 eV of the Fermi level the density of states, per eV and atom and averaged over about 0.1 eV, is highest (2.49) at −1.30 eV. It stays above half of that from −1.58 to −1.02 eV, which reaches beyond those 1.5 eV. Within 1.5 eV of the Fermi level it is lowest (0.42) at −0.50 eV."]}, "run_times": {"this_property": ["Our DFT code, r²SCAN single point with density of states (12 atoms, 320 k-points, 2,025-point k-mesh for the density of states): 16 s on 16 vCPUs (AMD EPYC)."]}}